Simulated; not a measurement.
{"formula": "Ta4ZnGa", "space_group": "P4/mcc", "property": "orbital make-up of the electronic states", "method": {"name": "r²SCAN, with Löwdin's projections of the states", "program": "our DFT code", "known_error": "In our tests on 61 crystals, our DFT code and VASP agreed within 0.05 eV on a centre and 1 point on a share nine times in ten, but another choice of orbitals often changes a share by 10 to 60% of itself, and typically moves a centre by 0.1 eV, or by 0.3 for an early metal's d and 0.7 for a metal's p."}, "notes": ["Our DFT code projects the states on free atoms' orbitals, made orthogonal by Löwdin's method, and our own script averages over energy, so counts and shares are approximate.", "A shell's centre is the mean energy of the middle 80% of its filled states, over all its element's atoms, and its marks are the means around their 10% and 90% points. Its count includes its share of the bonds, so a formally empty shell has one too.", "In our tests against measurement (in arXiv:1505.05245 and arXiv:2007.11150), r²SCAN put the d states of Zn and Cd 1.6 to 3.2 eV too high.", "Energies are from the Fermi level, and states are counted down to −17 eV. A shell may have gaps between its marks, so its centre is a mean and needn't be a level. Weight in a distant band can pull a mark far out, and the centre too.", "Densities of states are of both spins, and are converged to about 5%, except beside narrow peaks and in dips. Those at the Fermi level are averaged over about 0.1 eV, so beside a steep edge they take in its tail.", "The rest of the states lies in shells that aren't named, such as most elements' outer s, or in no orbital, as between the atoms. Most metals' empty p shells aren't projected on, so their neighbours' counts and shares take in part of that weight.", "These states are calculated without spin–orbit coupling, which would split Ta 5d."], "values": {"filled_shells": {"Ta 5d": {"electrons_per_atom": 4.1, "centre_eV": -2.01, "lower_mark_eV": -5.0, "upper_mark_eV": -0.6}, "Zn 3d": {"electrons_per_atom": 9.9, "centre_eV": -7.45, "lower_mark_eV": -7.9, "upper_mark_eV": -7.0}, "Ga 4s": {"electrons_per_atom": 1.0, "centre_eV": -7.53, "lower_mark_eV": -9.9, "upper_mark_eV": -2.6}, "Ga 4p": {"electrons_per_atom": 2.6, "centre_eV": -3.44, "lower_mark_eV": -7.5, "upper_mark_eV": -1.1}}, "states_at_the_fermi_level_per_eV_per_atom": 0.57, "mean_states_per_eV_per_atom_in_ranges_from_the_fermi_level": {"−1.5 to 0 eV": 0.84, "−0.3 to 0 eV": 0.47, "0 to 0.3 eV": 0.57, "0 to 1.5 eV": 0.57}, "shares_at_the_fermi_level_percent": {"Ta 5d": 85, "Ga 4p": 3, "Zn 3d": 1, "the rest": 11}, "states_at_the_fermi_level_per_eV_per_atom_of_its_element": {"Ta 5d": 0.73, "Zn 3d": 0.035, "Ga 4s": 0.009, "Ga 4p": 0.087}}, "structure": {"cell": {"a": 6.276, "c": 5.059}, "sites": [["Ta", "8m", 0.1538, 0.3417, 0], ["Zn", "2a", 0, 0, 0.25], ["Ga", "2c", 0.5, 0.5, 0.25]], "relaxed_in": "r²SCAN", "starting_structure": "a calculated one from the Alexandria database"}, "ground_state": {"method": "r²SCAN", "program": "our DFT code", "energy_above_hull_meV_per_atom": 34, "magnetic_order": "none"}, "notes_on_the_results": {"notes": ["Within 1.5 eV of the Fermi level the density of states, per eV and atom and averaged over about 0.1 eV, is highest (1.53) at the lower end of that range. Within 1.5 eV of the Fermi level it is lowest (0.43) at −0.25 eV."]}, "run_times": {"this_property": ["Our DFT code, r²SCAN single point with density of states (12 atoms, 252 k-points, 1,573-point k-mesh for the density of states): 21 s on 16 vCPUs (AMD EPYC)."]}}